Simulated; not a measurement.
{"formula": "K3NpPu2O9", "space_group": "P-3m1", "property": "effective masses", "method": {"name": "r²SCAN without spin–orbit coupling or phonons, as the bare bands' conductivity masses, averaged over each edge's carriers at 300 K", "program": "The DFT code and BoltzTraP2 26.3.1"}, "notes": ["A carrier's mass is the harmonic mean over directions.", "The distance to the next band is the least at one k-point, among the states within 0.1 eV of the edge.", "The masses are averaged over magnetic domains.", "The moments are held in their order, which a real crystal may have lost at 300 K. Another order, even of nearly the same energy, can halve or double a heavy mass.", "Values are capped at 50 mₑ. A heavier mass is only rough, and the interpolation's noise can make it far too light.", "In reality an actinide's 5f bands are much changed by spin–orbit coupling and by correlation, which are left out, so the figures for any edge that is made of them are only a rough guide.", "The remaining notes are on the crystal's structure and ground state.", "A partly filled 5f shell has several states in r²SCAN, and a calculation can end in one that is up to 0.1 eV per atom above the lowest, with another gap and another ranking of the magnetic orders.", "The ground state's moments on neptunium and plutonium are the spins alone, without the orbital moments that spin–orbit coupling brings. The real moments on neptunium and plutonium, and their order, may be quite different, or they may vanish.", "r²SCAN puts the filled 5f levels of neptunium and plutonium too high and the empty ones too low, so the real gap may be much wider than r²SCAN's, as it was by 1.5 to 2 eV in our tests of three dioxides.", "r²SCAN can choose the wrong magnetic order, or give one to a crystal that really has none."], "caution": "Some of these results are doubtful; see the notes after them.", "structure": {"cell": {"a": 6.039, "c": 7.429}, "sites": [["K", "1a", 0, 0, 0], ["K", "2d", "1/3", "2/3", 0.3323], ["Np", "1b", 0, 0, 0.5], ["Pu", "2d", "1/3", "2/3", 0.8341], ["O", "3e", 0.5, 0, 0], ["O", "6i", 0.1618, 0.8382, 0.6599]], "relaxed_in": "r²SCAN", "starting_structure": "a calculated one from the Alexandria database"}, "values": {"electron_mass_mₑ": "over 50", "electron_masses_by_direction_mₑ": {"in the ab plane": "over 50", "along c": "over 50"}, "electron_density_of_states_mass_mₑ": 25, "effective_density_of_conduction_states_at_300_K_per_cm3": 3.2e+21, "distance_to_the_next_conduction_band_of_its_spin_eV": 0.28, "hole_mass_mₑ": "over 50", "hole_masses_by_direction_mₑ": {"in the ab plane": "over 50", "along c": "over 50"}, "hole_density_of_states_mass_mₑ": 24, "effective_density_of_valence_states_at_300_K_per_cm3": 2.9e+21, "distance_to_the_next_valence_band_of_its_spin_eV": 0.02}, "ground_state": {"method": "r²SCAN", "program": "dft", "energy_above_hull_meV_per_atom": 45, "magnetic_order": "antiferromagnetic"}, "notes_on_the_results": {"notes": ["Electrons: 1300 mₑ in the ab plane and 1500 along c, with a harmonic mean of 1300. Their density-of-states mass, with all bands and valleys, is 25.3 mₑ. At the edge's own wavevector, the next band of its spin lies 0.28 eV higher. Among the states within 0.1 eV of the edge, that vertical distance is no smaller.", "Holes: 94 mₑ in the ab plane and 130 along c, with a harmonic mean of 100. Their density-of-states mass, with all bands and valleys, is 23.8 mₑ. At the edge's own wavevector, the next band of its spin lies 0.04 eV lower. Among the states within 0.1 eV of the edge, that vertical distance falls to about 0.02 eV.", "HSE06 puts a band edge in another valley, so the masses may differ from these.", "The gap of these bands, 0.77 eV, is well under HSE06's, 2.23, so their edges may be other states than the real ones, or have other shapes.", "The magnetic cell is twice as large as the crystal's primitive cell. That folds the bands, so the next band can be the same one, brought from another wavevector.", "The remaining notes are on the crystal's structure and ground state.", "In its magnetic order, a distortion shifts atoms by up to 0.06 Å, which is averaged out in the structure that is given."], "on_the_method": {"known_error": "We have no test on magnets or on bands as narrow as its electrons' and holes', whose masses depend strongly on the functional, and whose real carriers often hop as small polarons."}}, "run_times": {"this_property": ["r²SCAN single point with band energies, 5 runs (30 atoms, 72 k-points, spin-polarised): from 6.7 min (bands at 39 k-points) to 46 min (bands at 320 k-points) on 16 vCPUs (Intel Xeon), summing to 2.3 h.", "BoltzTraP2, band interpolation and Boltzmann transport (30 atoms, 18 bands, 39 irreducible k-points): 4 s on 4 vCPUs (AMD EPYC).", "Together these used 37 vCPU-hours."]}}